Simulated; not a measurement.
{"formula": "Pb2ZrTiO6", "space_group": "Cm", "property": "band gap under pressure", "method": {"name": "r²SCAN, from cells of slightly less and more volume with the shape and atoms relaxed, at 0 K", "program": "dft", "known_error": "In our tests of r²SCAN on nine mostly stiff crystals without moments, the gap's dE/d ln V was on average 1.0 eV from the measured one and its dE/dP 7 meV per GPa, though a soft crystal's error per GPa can be many times that."}, "notes": ["The slopes leave out spin–orbit coupling, which can change them.", "The remaining notes are on the crystal's structure and ground state.", "In a wide-gap oxide of Ti, V, Nb, Ta, Mo or W, the gap in r²SCAN is typically 0 to 15% below the measured edge of absorption, by our tests.", "With spin–orbit coupling a gap in r²SCAN is usually too narrow, so it needn't be nearer the real one than the gap without."], "caution": "The crystal's structure or ground state is in some doubt; see the notes after the results.", "structure": {"cell": {"a": 5.962, "b": 5.804, "c": 7.983, "beta": 90.44}, "sites": [["Pb", "2a", 0, 0, 0], ["Pb", "2a", 0.001, 0, 0.5207], ["Zr", "2a", 0.4454, 0, 0.2727], ["Ti", "2a", 0.4693, 0, 0.7731], ["O", "2a", 0.3984, 0, 0.0136], ["O", "2a", 0.4001, 0, 0.5399], ["O", "4b", 0.1559, 0.2506, 0.7797], ["O", "4b", 0.1641, 0.2363, 0.2844]], "relaxed_in": "r²SCAN", "starting_structure": "a calculated one from the Materials Project"}, "values": {"gap_slope_with_pressure_meV_per_GPa": -18.7, "gap_slope_with_log_volume_eV": 2.11, "least_direct_gap_slope_with_log_volume_eV": 2.11, "hydrostatic_bulk_modulus_GPa": 113}, "measured": ["Measured on PbZr0.5Ti0.5O3 (alloy): bulk modulus 76 GPa (ceramic, sample possibly porous)."], "ground_state": {"method": "r²SCAN", "program": "dft", "energy_above_hull_meV_per_atom": 29, "band_gap_eV": 3.21, "band_gap_with_spin_orbit_eV": 3.0, "magnetic_order": "none"}, "notes_on_the_results": {"notes": ["With 2% less and more volume (steps of 0.02 in ln V), and the shape and atoms relaxed, the pressure changes by +2.40 and −2.11 GPa, which is a bulk modulus of 113 GPa. Each 1% of volume changes a by 0.56%, b by 0.31% and c by 0.12%, and the angles too.", "The r²SCAN gap changes by −47 meV when squeezed and by +37 meV when stretched, so dE/d ln V is 2.11 eV and dE/dP is −18.7 meV per GPa.", "The gap stays direct, so the least direct gap has nearly the same slope.", "The remaining notes are on the crystal's structure and ground state.", "The crystal's relaxation began in space group P1 with 10 atoms in the primitive cell, and ended within 0.03 Å of the higher symmetry of space group Cm.", "Another structure of this formula, one from the Materials Project in space group P4mm, lies 8 meV per atom below the crystal."]}, "run_times": {"this_property": ["r²SCAN relaxation in a fixed cell, 9 runs (10 atoms, 288 k-points): from 14 s (1 step) to 43 s (6 steps) on 16 vCPUs (AMD EPYC), summing to 4.9 min.", "r²SCAN single point with band energies, 3 runs (10 atoms, 64 k-points, bands at 68 k-points): 13 to 17 s each on 4 vCPUs (AMD EPYC), summing to 43 s.", "Together these used 82 vCPU-minutes."]}}